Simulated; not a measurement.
{"formula": "Mn5VCl12", "space_group": "C2/m", "property": "refractive index and optical absorption", "method": {"name": "r²SCAN+U+rVV10 by independent particles, moved to HSE06's gap, without excitons, local fields, phonons or spin–orbit coupling", "program": "dft", "known_error": "We have no test on magnets, and in our tests on 54 other crystals with direct gaps over 1.2 eV, it missed the refractive index measured below the gap by 3% on average."}, "notes": ["In a magnet one shift for all transitions is crude, and those within an ion's own shell, which colour many such crystals, are missing. Local fields would lower the index and the absorption most for light polarised perpendicular to its layers. In our tests on four layered semiconductors, that index less the one within the layers was 0.2 to 0.6 too high, so a large birefringence may be half the real one, and a small one many times too small or of the wrong sign.", "The onsets share the error of HSE06's gap. In our tests on 44 magnetic insulators of 3d metals, HSE06 missed the measured gap, mostly an edge of absorption, by 0.7 eV on average, and was usually too wide.", "Coordinates of k are in the reciprocal axes of the conventional cell.", "The remaining notes are on the crystal's structure and ground state.", "In our tests on five chlorides and bromides, the gap in r²SCAN with a U was up to 1.5 eV too narrow.", "r²SCAN+U+rVV10 can choose the wrong magnetic order, or give one to a crystal that really has none."], "caution": "The crystal's structure or ground state is in some doubt; see the notes after the results.", "structure": {"cell": {"a": 6.357, "b": 11.011, "c": 11.826, "beta": 100.32}, "sites": [["Mn", "2a", 0, 0, 0], ["Mn", "4g", 0, 0.3333, 0], ["Mn", "4h", 0, 0.1667, 0.5], ["V", "2d", 0, 0.5, 0.5], ["Cl", "4i", 0.2113, 0, 0.619], ["Cl", "4i", 0.3733, 0, 0.1202], ["Cl", "8j", 0.2038, 0.3358, 0.619], ["Cl", "8j", 0.1265, 0.1667, 0.8795]], "relaxed_in": "r²SCAN+U+rVV10 (U = 1.7 eV on Mn and 1 eV on V)", "starting_structure": "a guess, made by putting other elements into another crystal's structure, and relaxing or resizing it with learned potentials"}, "values": {"refractive_index_at_long_wavelengths": 1.83, "electronic_permittivity": 3.33, "refractive_index_at_589_nm": 1.86, "refractive_index_at_589_nm_by_polarisation": {"perpendicular to the ab plane": 1.82, "along b": 1.88, "along a": 1.88}, "birefringence_at_long_wavelengths": 0.054, "birefringence_at_589_nm": 0.06, "abbe_number": 39, "onset_of_direct_absorption_at_1_per_μm_eV": 4.12, "onset_above_band_gap_eV": 0.52, "onset_of_direct_absorption_at_10_per_μm_eV": 6.58, "direct_absorption_at_589_nm_per_μm": 0, "efficiency_of_an_ideal_solar_cell_0.5_μm_thick_by_direct_absorption_percent": 0.0}, "ground_state": {"method": "r²SCAN+U+rVV10", "program": "dft", "energy_above_hull_meV_per_atom": 0, "magnetic_order": "ferrimagnetic", "kind_of_order_is_decided_in_this_method": false}, "notes_on_the_results": {"notes": ["Every transition is moved up by 0.85 eV, which makes the least direct gap 4.09 eV, as in HSE06. The band gap in HSE06 is 3.60 eV, and without phonons nothing is absorbed between the two. The calculated cell is nearly 3 copies of a smaller one, whose bands it folds together, so the least direct gap here may be an indirect gap of that smaller cell.", "The transition across r²SCAN+U+rVV10's least direct gap, at the zone-boundary point k = (0.5, 0.5, 0) in this cell's folded zone, is forbidden or nearly so: its Kane energy 2|p|²/m is under 0.01 eV. The first transition at that point whose mean Kane energy is 1 eV or more lies 2.96 eV higher.", "Some polarisation reaches 1 per μm at 4.11 eV, and at 4.98 eV all of them do, a spread of 0.88 eV. The first polarisation lies along a and the last perpendicular to the ab plane, 88° apart. In between, the strongest absorption falls back to 0.57 per μm, at 4.94 eV.", "Up to 11 eV, the mean ε₂, smoothed by 0.1 eV, has peaks of 0.37 at 4.3 eV and 4.5 at 8.6 eV.", "The remaining notes are on the crystal's structure and ground state.", "The magnetic order is undecided, since the lowest states are too close to rank with confidence."]}, "run_times": {"this_property": ["HSE06 single point with band energies (18 atoms, 24 k-points, bands at 6 k-points, spin-polarised): 64 s on 16 vCPUs (Intel Xeon).", "r²SCAN+U+rVV10 single point with independent-particle optics (18 atoms, 96 k-points, 196 bands, k·p interpolation between the k-points, spin-polarised): 95 s on 16 vCPUs (Intel Xeon).", "r²SCAN+U+rVV10 single point with independent-particle optics (18 atoms, 96 k-points, 1 k-point for the optics, 65 empty bands, spin-polarised): 80 s on 16 vCPUs (Intel Xeon).", "Together these used 64 vCPU-minutes."]}}